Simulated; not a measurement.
{"formula": "HfMn2Ni9", "space_group": "P4/mmm", "property": "magnetic moments under pressure", "method": {"name": "r²SCAN, from cells of slightly less and more volume with the shape and atoms relaxed, at 0 K", "program": "dft", "known_error": "In our tests of r²SCAN on three strongly magnetic metals, the net moment's fall with pressure was within 12% of the measured one in two of them, but three times too small in YFe₂, and in 29 crystals whose d ln m/d ln V was 1 or more, another meta-GGA found no magnetic order in half, and typically differed by a factor of two in the rest."}, "notes": ["The values leave out spin–orbit coupling.", "The remaining notes are on the crystal's structure and ground state.", "r²SCAN can give a metal moments that are too large, or that the real one lacks, and can choose the wrong order."], "values": {"log_moment_slope_with_log_volume": 0.85, "hydrostatic_bulk_modulus_GPa": 186}, "structure": {"cell": {"a": 3.61, "c": 10.77}, "sites": [["Hf", "1a", 0, 0, 0], ["Mn", "2g", 0, 0, 0.3397], ["Ni", "1c", 0.5, 0.5, 0], ["Ni", "2e", 0, 0.5, 0.5], ["Ni", "2h", 0.5, 0.5, 0.3366], ["Ni", "4i", 0, 0.5, 0.1761]], "relaxed_in": "r²SCAN", "starting_structure": "a calculated one from the Alexandria database"}, "ground_state": {"method": "r²SCAN", "program": "dft", "energy_above_hull_meV_per_atom": 33, "magnetic_order": "ferromagnetic"}, "notes_on_the_results": {"notes": ["With 2% less and more volume (steps of 0.02 in ln V), and the shape and atoms relaxed, in the same magnetic order, the pressure changes by +3.89 and −3.54 GPa, which is a bulk modulus of 186 GPa. Each 1% of volume changes a by 0.33% and c by 0.35%.", "The integral of the spin density's size, which is 1.13 μB per atom, changes by −1.69% when squeezed and by +1.70% when stretched, so d ln m/d ln V is 0.85. The net moment changes by −0.162 and +0.162 μB per formula unit."]}, "run_times": {"this_property": ["r²SCAN relaxation in a fixed cell, 5 runs (12 atoms, 588 k-points, spin-polarised): from 10 s (1 step) to 43 s (3 steps) on 16 vCPUs, summing to 98 s."]}}